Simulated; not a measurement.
{"material": "amorphous SiO₂/largely crystalline HfO₂ with an oxide layer of 50% Be and 50% Ce", "family": "dipole layers between amorphous silica and largely crystalline hafnia", "design": {"dopant": "Be", "codopant": "Ce", "share": 50}, "added_cations_1e14_per_cm2": {"Be": 3.63, "Ce": 3.63}, "method": "Learned potentials made this structure. NEP89 quenched the two films, and PET-MAD relaxed them, and then, with every mass set to 25 u, melted the middle of the stack at 5000 K, held it at 3200 K for 4.5 ps, cooled it to 1400 K in 9 ps and then to 100 K, and relaxed it. r²SCAN at 500 eV (PAW, Γ point, dipole correction) then relaxed it for up to 12 steps, towards 0.12 eV/Å. Atoms tagged 0 stayed where the potentials put them, and those tagged 2 moved as one body. The undoped stacks' and crystalline oxides' values were calculated beforehand in the DFT code, with the same PAW files. A threshold shift is the vacuum step of a blank, which is the same stack with a layer of HfO₂, less this stack's.", "check_against_measurements": "This method missed its check: for six elements, differences between mean shifts were 0.32 V off, where 0.25 was allowed and predicting no change gives 0.44. That supports a large change's direction, and not its size. The other quantities are unchecked. No measured shift was compared for Be. No measured shift was compared for Ce.", "limits": "There is no silicon channel, gate metal or fixed charge, and the layer was put at the interface by hand. The potentials have no explicit long-range electrostatics. PET-MAD's energies favour large dipoles more than r²SCAN's do, so it probably exaggerates differences between layers. The slab's free faces can set its gap. The melt's height is fixed by an assumed volume for each oxide, which the added thickness mostly repeats.", "note": "This is one small glass. Its step scatters from glass to glass by 0.6 to 1.2 V, depending on the layer, so only the mean of many is a prediction. A state's shares are as the DFT code divides it among the atoms, and another division would give other shares.", "zero_of_the_shifts": "The blank only adds HfO₂ to HfO₂, which should shift nothing, yet its vacuum step lies 0.26 ± 0.05 V from that of the stack with no layer, for an unknown cause. So the zero of these shifts is unsure by about that much, and those from the blank were mostly more negative than the measured ones.", "threshold_shift_of_all_cells_V": {"mean": -0.338, "standard_error": 0.061, "cells": 125, "mean_from_the_stack_with_no_layer": -0.088}, "r2SCAN": {"vacuum_step_hafnia_less_silica_eV": -2.331, "slab_gap_eV": 0.883, "highest_filled_state_shares": {"O": 0.93, "Si": 0.03, "Hf": 0.0, "Be": 0.02, "Ce": 0.01}, "lowest_empty_state_shares": {"O": 0.03, "Si": 0.0, "Hf": 0.0, "Be": 0.0, "Ce": 0.96}, "threshold_shift_V": 0.332, "largest_force_left_eV_per_angstrom": 0.045, "dopants": {"Be": {"effective_coordination_number": 3.42, "oxygen_bond_angstrom": 1.603, "share_of_its_oxygens_on_Si": 0.62, "share_of_its_oxygens_on_Hf": 0.62}, "Ce": {"effective_coordination_number": 4.79, "oxygen_bond_angstrom": 2.221, "share_of_its_oxygens_on_Si": 0.4, "share_of_its_oxygens_on_Hf": 0.7}}, "Si_O_Si_bridges": 37, "oxygens_on_one_Si": 22, "O_O_bonds": 0}, "HSE06_on_that_structure": {"vacuum_step_hafnia_less_silica_eV": -2.469, "slab_gap_eV": 2.371}, "structure_from_the_learned_potentials": {"cell_angstrom": [10.5, 10.5, 28.0], "elements": "O O O O Si O O Si O O O Si O O Si O O Si O O O O O O O O O O Si O Si O Si O O Si O Si O O O O Si O Si O O Si O O Si Si Si O O Si O O O O O Si Si O Si Si O Si Si Si O O O O O O O O O O O Hf Hf O Hf Hf O O O O O O O O O O O O O Hf O Hf O Hf O O O Hf O O O O Hf O O O O O Hf O Hf O Hf Hf Hf Hf Hf Hf Hf Hf O O O Hf Hf O O Hf O O O Hf O Hf O O Be Ce O O O O O Be O Be O Ce O Ce O Ce Be O", "tags": "10111101010011110011001101001001100010001001010101010111000000010100100111211111222121211122212122222212121112221111221211211111212212222222111211111111111111111111", "positions_angstrom": [[0.881, 1.67, 9.879], [8.316, 8.392, 5.252], [2.322, 8.537, 11.416], [9.174, 10.072, 14.881], [1.643, 9.32, 12.676], [8.687, 4.904, 12.463], [6.318, 6.711, 5.074], [1.99, 5.144, 15.635], [1.421, 1.264, 5.327], [6.452, 0.244, 10.129], [6.534, 1.057, 5.752], [5.37, 5.598, 5.765], [5.367, 2.822, 14.378], [4.376, 5.098, 9.344], [7.879, 10.265, 10.694], [6.972, 5.222, 16.763], [9.181, 1.003, 5.394], [1.27, 0.757, 8.624], [7.99, 9.819, 12.248], [4.345, 3.17, 19.347], [0.269, 9.429, 5.528], [5.67, 9.144, 5.56], [7.508, 7.14, 11.958], [3.066, 7.375, 8.956], [2.613, 5.385, 7.368], [4.631, 6.246, 11.719], [7.86, 4.992, 7.93], [8.038, 2.604, 7.11], [5.08, 4.991, 10.789], [3.978, 0.631, 5.528], [2.709, 4.539, 5.984], [9.045, 6.094, 9.985], [6.024, 1.475, 13.716], [3.137, 3.019, 6.281], [5.168, 0.045, 7.826], [8.206, 8.943, 8.152], [1.599, 9.715, 9.213], [0.126, 0.5, 5.911], [1.202, 4.577, 5.392], [2.591, 0.856, 7.698], [2.565, 2.055, 11.998], [9.595, 8.329, 7.574], [6.825, 8.054, 5.835], [0.77, 5.726, 14.754], [2.78, 1.459, 6.196], [4.206, 9.429, 9.948], [8.992, 4.563, 5.59], [8.029, 5.805, 11.216], [10.44, 6.802, 5.6], [6.707, 4.993, 10.693], [10.389, 5.257, 6.073], [2.75, 8.736, 9.836], [3.793, 6.082, 8.209], [5.724, 0.268, 14.758], [9.438, 3.592, 9.592], [4.073, 2.114, 11.473], [3.939, 5.173, 5.096], [8.042, 10.459, 7.587], [7.034, 8.044, 7.464], [0.086, 0.824, 7.523], [4.993, 6.322, 7.166], [9.786, 8.22, 5.958], [7.77, 4.099, 6.58], [8.279, 9.004, 9.74], [9.235, 4.966, 8.799], [5.012, 0.215, 9.427], [6.305, 4.276, 5.922], [5.329, 0.082, 6.203], [8.408, 5.567, 16.075], [7.97, 1.132, 6.475], [10.423, 5.112, 7.707], [3.374, 5.971, 15.527], [1.894, 7.137, 19.055], [1.786, 2.537, 17.638], [5.797, 7.093, 22.872], [0.366, 0.501, 16.901], [9.432, 5.866, 17.334], [8.512, 6.949, 15.223], [2.168, 3.595, 15.145], [4.768, 0.162, 19.212], [8.56, 1.842, 21.11], [1.84, 8.839, 22.499], [4.426, 0.09, 21.399], [9.848, 7.165, 19.338], [9.673, 3.592, 21.399], [6.197, 5.597, 18.769], [5.838, 5.337, 20.916], [0.73, 0.1, 12.218], [6.386, 5.34, 14.007], [7.25, 7.354, 18.517], [8.239, 7.088, 22.925], [2.987, 0.09, 22.923], [3.31, 5.34, 21.111], [4.961, 8.15, 14.239], [0.546, 7.092, 22.871], [8.706, 4.376, 14.979], [5.797, 3.589, 22.874], [0.589, 8.838, 20.914], [2.987, 3.589, 22.926], [1.839, 5.339, 22.498], [8.238, 0.089, 22.923], [7.092, 8.839, 22.5], [7.61, 1.76, 13.5], [1.84, 1.838, 22.499], [4.573, 5.308, 17.646], [0.588, 5.34, 20.912], [3.268, 0.739, 16.332], [5.865, 6.97, 13.029], [1.709, 8.272, 16.808], [3.31, 1.841, 21.11], [8.562, 8.839, 21.11], [8.559, 5.341, 21.109], [4.189, 9.648, 15.214], [1.727, 5.31, 17.249], [4.527, 8.604, 17.07], [7.1, 10.172, 17.815], [8.238, 3.591, 22.926], [5.838, 1.832, 20.917], [3.265, 6.966, 17.57], [0.587, 1.831, 20.915], [0.224, 1.71, 18.733], [8.821, 1.819, 17.733], [7.09, 1.838, 22.501], [5.794, 8.92, 18.683], [3.558, 1.617, 18.336], [0.863, 9.015, 18.692], [1.602, 1.666, 15.799], [0.425, 5.517, 18.794], [4.424, 3.591, 21.403], [8.853, 10.492, 16.814], [2.987, 7.089, 22.924], [5.838, 8.838, 20.916], [9.854, 10.44, 19.299], [9.676, 0.091, 21.397], [7.09, 5.34, 22.501], [3.31, 8.84, 21.109], [0.547, 3.592, 22.868], [4.425, 7.092, 21.4], [5.797, 0.091, 22.872], [0.546, 0.09, 22.871], [10.232, 3.66, 19.26], [9.249, 0.68, 12.997], [2.61, 9.805, 13.928], [9.676, 7.09, 21.397], [4.684, 7.184, 19.248], [4.602, 3.64, 11.502], [8.816, 7.395, 18.165], [5.118, 4.259, 15.745], [8.909, 1.015, 10.746], [5.107, 1.236, 12.396], [7.226, 3.932, 19.128], [4.222, 1.54, 9.94], [0.57, 8.274, 13.326], [9.827, 2.304, 10.288], [9.552, 8.644, 17.379], [7.8, 4.794, 13.743], [0.064, 1.933, 14.476], [10.431, 7.972, 15.242], [5.265, 2.335, 17.183], [6.727, 2.022, 18.726], [10.355, 2.474, 11.974], [0.047, 3.849, 13.492], [1.219, 1.507, 11.485], [1.966, 0.222, 18.954]]}, "structure_after_r2SCAN": {"cell_angstrom": [10.5, 10.5, 28.0], "elements": "O O O O Si O O Si O O O Si O O Si O O Si O O O O O O O O O O Si O Si O Si O O Si O Si O O O O Si O Si O O Si O O Si Si Si O O Si O O O O O Si Si O Si Si O Si Si Si O O O O O O O O O O O Hf Hf O Hf Hf O O O O O O O O O O O O O Hf O Hf O Hf O O O Hf O O O O Hf O O O O O Hf O Hf O Hf Hf Hf Hf Hf Hf Hf Hf O O O Hf Hf O O Hf O O O Hf O Hf O O Be Ce O O O O O Be O Be O Ce O Ce O Ce Be O", "tags": "10111101010011110011001101001001100010001001010101010111000000010100100111211111222121211122212122222212121112221111221211211111212212222222111211111111111111111111", "positions_angstrom": [[0.903, 1.714, 9.854], [8.316, 8.392, 5.252], [2.374, 8.608, 11.409], [9.225, 10.194, 14.746], [1.659, 9.424, 12.614], [8.656, 4.946, 12.373], [6.318, 6.711, 5.074], [1.98, 5.302, 15.456], [1.421, 1.264, 5.327], [6.466, 0.314, 10.093], [6.534, 1.057, 5.752], [5.37, 5.598, 5.765], [5.357, 2.952, 14.237], [4.348, 5.092, 9.344], [7.876, 10.312, 10.654], [6.962, 5.372, 16.623], [9.181, 1.003, 5.394], [1.27, 0.757, 8.624], [7.949, 9.933, 12.231], [4.366, 3.399, 19.142], [0.269, 9.429, 5.528], [5.67, 9.144, 5.56], [7.533, 7.222, 11.85], [3.101, 7.4, 8.958], [2.613, 5.385, 7.368], [4.65, 6.313, 11.681], [7.86, 4.992, 7.93], [8.038, 2.604, 7.11], [5.085, 5.039, 10.766], [3.978, 0.631, 5.528], [2.709, 4.539, 5.984], [9.081, 6.134, 9.943], [6.079, 1.612, 13.634], [3.137, 3.019, 6.281], [5.168, 0.045, 7.826], [8.206, 8.943, 8.152], [1.602, 9.73, 9.225], [0.126, 0.5, 5.911], [1.202, 4.577, 5.392], [2.591, 0.856, 7.698], [2.607, 2.092, 11.978], [9.595, 8.329, 7.574], [6.825, 8.054, 5.835], [0.722, 5.857, 14.61], [2.78, 1.459, 6.196], [4.221, 9.487, 9.954], [8.992, 4.563, 5.59], [8.022, 5.866, 11.129], [10.44, 6.802, 5.6], [6.704, 5.055, 10.621], [10.389, 5.257, 6.073], [2.782, 8.766, 9.818], [3.793, 6.082, 8.209], [5.838, 0.433, 14.721], [9.418, 3.61, 9.604], [4.109, 2.169, 11.434], [3.939, 5.173, 5.096], [8.042, 10.459, 7.587], [7.034, 8.044, 7.464], [0.086, 0.824, 7.523], [4.993, 6.322, 7.166], [9.786, 8.22, 5.958], [7.77, 4.099, 6.58], [8.274, 9.024, 9.744], [9.235, 4.966, 8.799], [5.022, 0.266, 9.407], [6.305, 4.276, 5.922], [5.329, 0.082, 6.203], [8.383, 5.731, 15.921], [7.97, 1.132, 6.475], [10.423, 5.112, 7.707], [3.352, 6.142, 15.316], [1.909, 7.337, 18.883], [1.8, 2.715, 17.438], [5.809, 7.317, 22.67], [0.398, 0.647, 16.738], [9.431, 6.079, 17.142], [8.448, 7.101, 15.054], [2.157, 3.747, 14.979], [4.789, 0.375, 19.012], [8.572, 2.066, 20.908], [1.852, 9.062, 22.296], [4.438, 0.314, 21.197], [9.853, 7.382, 19.141], [9.686, 3.816, 21.197], [6.187, 5.8, 18.582], [5.85, 5.56, 20.714], [0.742, 0.202, 12.166], [6.39, 5.452, 13.91], [7.25, 7.552, 18.33], [8.251, 7.312, 22.722], [3.0, 0.313, 22.721], [3.323, 5.564, 20.909], [5.028, 8.351, 14.092], [0.559, 7.315, 22.668], [8.7, 4.498, 14.881], [5.809, 3.813, 22.672], [0.602, 9.062, 20.711], [3.0, 3.813, 22.724], [1.851, 5.563, 22.296], [8.251, 0.313, 22.721], [7.104, 9.062, 22.298], [7.654, 1.955, 13.408], [1.852, 2.061, 22.297], [4.566, 5.524, 17.45], [0.6, 5.564, 20.71], [3.33, 0.929, 16.187], [5.905, 7.103, 12.928], [1.688, 8.456, 16.645], [3.323, 2.065, 20.908], [8.574, 9.063, 20.907], [8.571, 5.564, 20.906], [4.253, 9.829, 15.075], [1.727, 5.494, 17.066], [4.529, 8.791, 16.891], [7.112, 10.384, 17.656], [8.25, 3.815, 22.724], [5.85, 2.055, 20.714], [3.256, 7.161, 17.391], [0.599, 2.054, 20.712], [0.228, 1.935, 18.534], [8.84, 2.034, 17.535], [7.102, 2.062, 22.298], [5.802, 9.122, 18.496], [3.565, 1.816, 18.164], [0.869, 9.234, 18.506], [1.637, 1.787, 15.625], [0.428, 5.734, 18.605], [4.437, 3.815, 21.201], [8.862, 10.689, 16.661], [3.0, 7.313, 22.722], [5.851, 9.061, 20.714], [9.844, 10.658, 19.086], [9.688, 0.314, 21.195], [7.103, 5.563, 22.299], [3.323, 9.063, 20.907], [0.56, 3.815, 22.666], [4.438, 7.315, 21.198], [5.81, 0.314, 22.67], [0.559, 0.314, 22.668], [10.246, 3.877, 19.058], [9.253, 0.792, 12.895], [2.596, 9.94, 13.874], [9.688, 7.314, 21.195], [4.686, 7.392, 19.056], [4.634, 3.694, 11.506], [8.813, 7.594, 17.98], [5.092, 4.418, 15.586], [8.936, 1.044, 10.687], [5.149, 1.276, 12.343], [7.229, 4.14, 18.969], [4.246, 1.607, 9.902], [0.567, 8.378, 13.223], [9.845, 2.317, 10.233], [9.532, 8.838, 17.201], [7.771, 4.827, 13.644], [0.039, 2.11, 14.384], [10.394, 8.107, 15.122], [5.28, 2.573, 17.001], [6.75, 2.235, 18.545], [10.373, 2.561, 11.904], [0.016, 3.984, 13.374], [1.258, 1.585, 11.439], [1.981, 0.427, 18.79]]}, "run_times": ["melt and quench of 2 cells with the learned potential PET-MAD, 64 runs (164 atoms): 2,115 to 5,025 s each on 4 vCPUs (AMD EPYC, Intel Xeon).", "r²SCAN relaxation, 128 runs (164 atoms): 393 to 2,494 s each on 16 vCPUs (AMD EPYC, Intel Xeon).", "HSE06 single point, 4 runs (164 atoms): 397 to 763 s each on 16 vCPUs (AMD EPYC)."]}